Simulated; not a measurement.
{"material": "amorphous La₀.₈Be₀.₂O₁.₀₂N₀.₂₅ on monolayer WS₂", "family": "amorphous insulators on monolayer channels", "design": {"channel": "WS2", "host": "La", "guest": "Be", "share": 0.2, "nitrogen": 0.2}, "what": "one periodic stack of amorphous La₀.₈Be₀.₂O₁.₀₂N₀.₂₅ and monolayer WS₂, with two interfaces", "formula": "Be10La39W12H8N13O53S24", "method": "A stack is periodic, with one perfect trigonal prismatic sheet of 12 formula units between the two faces of a film of the insulator. The film was melted and quenched alone by the learned potential PET-MAD, with every mass set to 25 u, and four hydrogens on each face, which extra anions balance (two H₂O in an oxide). Restraints kept it within 21 Å, the anions apart, and each hydrogen on an anion near its face. That potential, with D3's dispersion, laid the sheet on the film and set the stack's height. Then r²SCAN+rVV10 relaxed its atoms for up to about eight steps at Γ, and r²SCAN at one other k-point lined up the sheet and the film's middle by the potentials at their atoms. The insulator's edges are medians over 6 cells of the glass alone, which PET-MAD quenched and r²SCAN relaxed. They are from PBE0 with 1/ε∞ of exact exchange, in one snapshot of PET-MAD's zero-point and 300 K vibrations. The sheet is cut from the 2H crystal, as r²SCAN+rVV10 relaxes that. Its edges are the free sheet's in HSE06, each moved as spin–orbit coupling moves r²SCAN's. The code is our DFT code, but for the crystal, the spin–orbit shifts and the glass's ε∞, which are VASP's.", "check_against_measurements": {"summary": "This method failed its check, against 20 barriers for holes by photoemission on MoS₂ and WS₂ of one or more layers. A change of insulator was 1.31 eV off (root mean square), where 0.5 was allowed and predicting no change gives 1.28. The values were 1.0 eV off, and the worst, one each of TiO₂ and ZnO, 2.5 eV. Three changes of channel on silica were 0.95 eV off, against 0.57. Six conduction edges by internal photoemission were from 0.4 eV too low to 1.4 eV too high. These figures are from before hydrogen was tethered to the anions in the melt. The channel's gap, which the barrier for electrons subtracts, is unchecked, as are the density, the permittivity and the bonds.", "properties": {}}, "caveats": ["The barriers rest on the dipoles of the film's faces, which the potential and the assumed amount of hydrogen set, and the standard errors leave that out. The potential feels no long-range field, and nothing keeps a film unpolarised. So a stack's barriers are for the film's middle, between faces whose own can differ by 2 eV. An insulator that is grown on a sheet may meet it quite differently, and its screening of the sheet's gap isn't included.", "A stack has a gap if r²SCAN gives it over 0.3 eV at its one k-point. The others are averaged in, and the mean is unsound if they are the majority.", "By our own rule, a cell is partly crystallised if its cations' strongest Bragg peak is over half a perfect crystal's. Glassy ones have 0.15 to 0.4 of it, and some lie between.", "The hybrid's gaps of these glasses can miss those of real films by about 2 eV either way. Silica's is 9.9 eV against a measured 8.9 (Afanas'ev and Stesmans, 2000).", "The quick quench leaves defects in some films, such as molecules of water, or silicon with under four anions."], "this_stack": {"electron_barrier_ev": null, "hole_barrier_ev": null, "r2scan_gap_at_one_k_point_ev": 0.115}, "mean_of_all_stacks": {"electron_barrier_ev": null, "hole_barrier_ev": null, "percent_with_a_gap": 6.25}, "partly_crystallised": false, "strongest_bragg_peak_of_the_cations": 0.175, "closest_pair_across_without_hydrogen": {"atoms": "S–N", "angstrom": 2.84}, "hydrogens_on_no_anion": 0, "oxygens_with_two_or_more_hydrogens": 0, "quench_ps": 15.6, "structure_from_learned_potential": {"lattice_angstrom": [[10.97, 0.0, 0.0], [-5.485, 9.5, 0.0], [0.0, 0.0, 25.928]], "sites_fractional": [["W", 0.1505, 0.6507, 0.0606], ["S", 0.8147, 0.317, 0.9985], ["S", 0.8147, 0.3162, 0.1199], ["W", 0.3156, 0.9839, 0.0595], ["S", 0.9835, 0.6486, 0.003], ["S", 0.9814, 0.6496, 0.1207], ["W", 0.1492, 0.1508, 0.0594], ["S", 0.818, 0.8181, 0.9984], ["S", 0.8137, 0.8178, 0.1195], ["W", 0.3156, 0.4836, 0.0587], ["S", 0.983, 0.1501, 0.9985], ["S", 0.9818, 0.1505, 0.1193], ["W", 0.4819, 0.8178, 0.0589], ["S", 0.1472, 0.4834, 0.9997], ["S", 0.1445, 0.4794, 0.1181], ["W", 0.4813, 0.317, 0.0581], ["S", 0.1485, 0.983, 0.9996], ["S", 0.1498, 0.9853, 0.1201], ["W", 0.6492, 0.6523, 0.0578], ["S", 0.3147, 0.3168, 0.9984], ["S", 0.3164, 0.3183, 0.1196], ["W", 0.8156, 0.9842, 0.0587], ["S", 0.4813, 0.6511, 0.9979], ["S", 0.4833, 0.6515, 0.1181], ["W", 0.6483, 0.1504, 0.059], ["S", 0.3136, 0.8164, 0.999], ["S", 0.3172, 0.8184, 0.1202], ["W", 0.8144, 0.4817, 0.0597], ["S", 0.4814, 0.1499, 0.9983], ["S", 0.4827, 0.1523, 0.1196], ["W", 0.9824, 0.8178, 0.0606], ["S", 0.6501, 0.4846, 0.9976], ["S", 0.648, 0.4859, 0.1172], ["W", 0.9793, 0.3145, 0.0585], ["S", 0.6484, 0.984, 0.9983], ["S", 0.6493, 0.9839, 0.1193], ["O", 0.3158, 0.2467, 0.8171], ["Be", 0.9775, 0.6513, 0.619], ["O", 0.0707, 0.0621, 0.2438], ["O", 0.4077, 0.79, 0.3655], ["La", 0.8348, 0.8917, 0.2607], ["O", 0.618, 0.8658, 0.2879], ["La", 0.8073, 0.7652, 0.8513], ["La", 0.1736, 0.6146, 0.7216], ["La", 0.4402, 0.9868, 0.6127], ["O", 0.7929, 0.5422, 0.8231], ["La", 0.6597, 0.832, 0.3925], ["O", 0.1874, 0.2117, 0.365], ["La", 0.7372, 0.0319, 0.5234], ["O", 0.785, 0.7794, 0.7564], ["O", 0.1751, 0.7647, 0.2533], ["N", 0.5598, 0.5795, 0.3631], ["La", 0.06, 0.9615, 0.3802], ["La", 0.5269, 0.6456, 0.7463], ["La", 0.1562, 0.765, 0.8346], ["La", 0.3681, 0.255, 0.7167], ["O", 0.8857, 0.7046, 0.6484], ["La", 0.6042, 0.5183, 0.4622], ["La", 0.6648, 0.4784, 0.6075], ["N", 0.2095, 0.5184, 0.6435], ["La", 0.5358, 0.013, 0.3172], ["O", 0.938, 0.2765, 0.2362], ["O", 0.6308, 0.616, 0.5486], ["Be", 0.8525, 0.1268, 0.3611], ["La", 0.0258, 0.5306, 0.2323], ["La", 0.4244, 0.2963, 0.3556], ["La", 0.8565, 0.3275, 0.7985], ["O", 0.5281, 0.593, 0.8402], ["O", 0.8905, 0.0165, 0.3407], ["Be", 0.0291, 0.6002, 0.4346], ["N", 0.9765, 0.7207, 0.8987], ["N", 0.3969, 0.7525, 0.7674], ["O", 0.4822, 0.1712, 0.2654], ["O", 0.5768, 0.8276, 0.474], ["N", 0.0581, 0.9676, 0.8376], ["O", 0.7153, 0.9152, 0.8372], ["La", 0.2212, 0.4171, 0.8252], ["O", 0.6163, 0.236, 0.6143], ["N", 0.6961, 0.0821, 0.3801], ["O", 0.1137, 0.777, 0.4252], ["La", 0.9097, 0.0333, 0.7645], ["O", 0.8957, 0.4287, 0.7144], ["Be", 0.0197, 0.4332, 0.352], ["O", 0.2767, 0.4356, 0.7356], ["O", 0.5672, 0.6264, 0.6557], ["O", 0.9076, 0.5479, 0.4785], ["Be", 0.8129, 0.4769, 0.5255], ["O", 0.2589, 0.6111, 0.8874], ["La", 0.554, 0.3781, 0.8412], ["La", 0.7627, 0.8404, 0.629], ["La", 0.3987, 0.5533, 0.5827], ["N", 0.645, 0.3679, 0.5201], ["La", 0.1189, 0.9163, 0.6807], ["La", 0.9686, 0.8131, 0.5], ["O", 0.9292, 0.2339, 0.5867], ["N", 0.1517, 0.7483, 0.6275], ["O", 0.2204, 0.3617, 0.5337], ["O", 0.8918, 0.9426, 0.5544], ["O", 0.7557, 0.1188, 0.737], ["O", 0.8351, 0.7744, 0.4253], ["La", 0.4357, 0.6233, 0.2971], ["O", 0.6532, 0.9783, 0.6148], ["O", 0.3887, 0.922, 0.8492], ["La", 0.7908, 0.5828, 0.3421], ["N", 0.9561, 0.522, 0.3759], ["La", 0.34, 0.1302, 0.5069], ["O", 0.0855, 0.5246, 0.8036], ["Be", 0.2192, 0.6485, 0.6151], ["O", 0.3843, 0.3284, 0.4474], ["O", 0.9527, 0.8049, 0.3086], ["O", 0.2009, 0.8687, 0.5228], ["O", 0.6294, 0.6397, 0.2343], ["O", 0.073, 0.7568, 0.7473], ["O", 0.6401, 0.3761, 0.3941], ["O", 0.6149, 0.2227, 0.8136], ["O", 0.3014, 0.3353, 0.6449], ["N", 0.2805, 0.5691, 0.2175], ["O", 0.1521, 0.0794, 0.7473], ["N", 0.292, 0.6947, 0.5577], ["La", 0.2352, 0.9951, 0.2476], ["O", 0.1378, 0.5001, 0.3102], ["La", 0.1808, 0.7339, 0.3448], ["La", 0.343, 0.7893, 0.4715], ["O", 0.2773, 0.9946, 0.3369], ["La", 0.7855, 0.3031, 0.4258], ["O", 0.3841, 0.041, 0.6994], ["N", 0.5256, 0.0684, 0.5269], ["O", 0.0035, 0.2373, 0.814], ["La", 0.4962, 0.7988, 0.8703], ["O", 0.7872, 0.4803, 0.259], ["N", 0.8902, 0.521, 0.5809], ["La", 0.0997, 0.1628, 0.5917], ["O", 0.3712, 0.372, 0.2764], ["La", 0.8215, 0.5912, 0.7354], ["Be", 0.2522, 0.4238, 0.6759], ["Be", 0.1971, 0.7733, 0.5657], ["O", 0.9219, 0.2424, 0.4812], ["O", 0.2711, 0.0881, 0.5921], ["La", 0.5704, 0.3841, 0.2272], ["La", 0.8087, 0.2359, 0.6554], ["O", 0.569, 0.4371, 0.7491], ["O", 0.9743, 0.2811, 0.367], ["Be", 0.1836, 0.0969, 0.8065], ["La", 0.5087, 0.0064, 0.7678], ["La", 0.1182, 0.2677, 0.2871], ["O", 0.1531, 0.5547, 0.4538], ["La", 0.1498, 0.3021, 0.4433], ["O", 0.1119, 0.056, 0.4679], ["O", 0.9664, 0.0216, 0.6663], ["Be", 0.6111, 0.227, 0.551], ["La", 0.0493, 0.4472, 0.5379], ["H", 0.5959, 0.6597, 0.2025], ["H", 0.3032, 0.5081, 0.1945], ["H", 0.8999, 0.2273, 0.2042], ["H", 0.3166, 0.6601, 0.1969], ["H", 0.2213, 0.5799, 0.9216], ["H", 0.9297, 0.6222, 0.9137], ["H", 0.028, 0.7886, 0.9281], ["H", 0.0656, 0.9949, 0.8758]]}, "structure_after_r2scan": {"lattice_angstrom": [[10.97, 0.0, 0.0], [-5.485, 9.5, 0.0], [0.0, 0.0, 25.928]], "sites_fractional": [["W", 0.1207, 0.5826, 0.0578], ["S", 0.7856, 0.2503, 0.9958], ["S", 0.7846, 0.2481, 0.118], ["W", 0.2865, 0.9193, 0.057], ["S", 0.9524, 0.5806, 0.9995], ["S", 0.9531, 0.5832, 0.1184], ["W", 0.1189, 0.0849, 0.0575], ["S", 0.789, 0.7525, 0.9957], ["S", 0.7867, 0.7523, 0.1169], ["W", 0.2852, 0.4182, 0.0562], ["S", 0.9532, 0.0849, 0.9962], ["S", 0.9507, 0.0839, 0.1176], ["W", 0.4519, 0.7502, 0.056], ["S", 0.1178, 0.4168, 0.996], ["S", 0.1192, 0.416, 0.1177], ["W", 0.451, 0.2494, 0.0561], ["S", 0.1206, 0.9206, 0.9975], ["S", 0.1204, 0.9192, 0.1184], ["W", 0.6204, 0.5871, 0.0557], ["S", 0.2843, 0.2503, 0.996], ["S", 0.2865, 0.2522, 0.1176], ["W", 0.7861, 0.9173, 0.0562], ["S", 0.4528, 0.5843, 0.9952], ["S", 0.4533, 0.5846, 0.1158], ["W", 0.618, 0.0853, 0.0564], ["S", 0.2843, 0.7518, 0.9965], ["S", 0.2871, 0.7522, 0.117], ["W", 0.7855, 0.4136, 0.0575], ["S", 0.4514, 0.0838, 0.9955], ["S", 0.4522, 0.0851, 0.1177], ["W", 0.9542, 0.7526, 0.0575], ["S", 0.6204, 0.4177, 0.996], ["S", 0.6181, 0.4182, 0.1153], ["W", 0.9522, 0.2512, 0.0566], ["S", 0.6192, 0.9185, 0.9957], ["S", 0.6188, 0.9176, 0.1166], ["O", 0.3148, 0.2601, 0.8228], ["Be", 0.9978, 0.6932, 0.6162], ["O", 0.0744, 0.0789, 0.2378], ["O", 0.4367, 0.813, 0.3624], ["La", 0.8468, 0.8988, 0.2609], ["O", 0.6343, 0.8908, 0.2796], ["La", 0.8017, 0.7699, 0.8527], ["La", 0.1729, 0.6286, 0.7263], ["La", 0.4454, 0.0113, 0.6152], ["O", 0.7982, 0.5557, 0.8216], ["La", 0.6716, 0.8621, 0.3929], ["O", 0.2004, 0.2298, 0.3643], ["La", 0.7449, 0.0532, 0.5263], ["O", 0.7845, 0.7931, 0.7577], ["O", 0.2138, 0.7947, 0.2551], ["N", 0.5856, 0.61, 0.3544], ["La", 0.0761, 0.9852, 0.381], ["La", 0.5284, 0.6576, 0.7462], ["La", 0.1455, 0.7926, 0.8351], ["La", 0.3685, 0.2737, 0.7157], ["O", 0.8987, 0.7284, 0.6496], ["La", 0.6173, 0.5365, 0.4623], ["La", 0.6913, 0.5058, 0.604], ["N", 0.212, 0.5418, 0.6469], ["La", 0.556, 0.0371, 0.3101], ["O", 0.9462, 0.3095, 0.2386], ["O", 0.623, 0.6211, 0.5468], ["Be", 0.8693, 0.1497, 0.3569], ["La", 0.0364, 0.561, 0.2441], ["La", 0.4358, 0.3101, 0.3546], ["La", 0.8615, 0.3502, 0.8035], ["O", 0.5369, 0.6102, 0.841], ["O", 0.9083, 0.0408, 0.3359], ["Be", 0.0396, 0.627, 0.4321], ["N", 0.9657, 0.7124, 0.9037], ["N", 0.4077, 0.7713, 0.773], ["O", 0.4933, 0.1914, 0.2585], ["O", 0.5877, 0.8531, 0.4747], ["N", 0.0593, 0.9783, 0.8397], ["O", 0.7202, 0.9252, 0.8442], ["La", 0.2233, 0.4263, 0.8286], ["O", 0.6447, 0.2649, 0.6144], ["N", 0.7126, 0.1062, 0.3743], ["O", 0.1236, 0.8031, 0.4245], ["La", 0.9074, 0.0471, 0.7704], ["O", 0.9028, 0.4432, 0.7173], ["Be", 0.0514, 0.4582, 0.3527], ["O", 0.2787, 0.4545, 0.7374], ["O", 0.5803, 0.6296, 0.6572], ["O", 0.8931, 0.577, 0.4644], ["Be", 0.8323, 0.5161, 0.5173], ["O", 0.283, 0.5865, 0.902], ["La", 0.5548, 0.3932, 0.8415], ["La", 0.7683, 0.8595, 0.6332], ["La", 0.4027, 0.5652, 0.586], ["N", 0.6695, 0.39, 0.5191], ["La", 0.1209, 0.936, 0.6852], ["La", 0.9794, 0.8324, 0.5008], ["O", 0.9362, 0.253, 0.5878], ["N", 0.1685, 0.7804, 0.6303], ["O", 0.2265, 0.3801, 0.5345], ["O", 0.896, 0.9545, 0.5578], ["O", 0.753, 0.1324, 0.7439], ["O", 0.8495, 0.8067, 0.4226], ["La", 0.4475, 0.6429, 0.295], ["O", 0.6579, 0.9949, 0.6188], ["O", 0.3774, 0.9293, 0.8533], ["La", 0.8175, 0.6198, 0.3511], ["N", 0.9832, 0.5483, 0.3702], ["La", 0.3537, 0.1541, 0.5086], ["O", 0.0947, 0.5507, 0.813], ["Be", 0.23, 0.6747, 0.6183], ["O", 0.3993, 0.3501, 0.4464], ["O", 0.9919, 0.8342, 0.3069], ["O", 0.2139, 0.8945, 0.525], ["O", 0.6302, 0.6622, 0.2247], ["O", 0.0704, 0.7716, 0.7484], ["O", 0.653, 0.3933, 0.3896], ["O", 0.6211, 0.2361, 0.8214], ["O", 0.2913, 0.3498, 0.6464], ["N", 0.2701, 0.5734, 0.2101], ["O", 0.1539, 0.1005, 0.7509], ["N", 0.299, 0.7144, 0.5603], ["La", 0.2433, 0.0152, 0.2507], ["O", 0.1741, 0.5243, 0.313], ["La", 0.2115, 0.7657, 0.3479], ["La", 0.3562, 0.8133, 0.477], ["O", 0.3032, 0.0263, 0.3385], ["La", 0.8035, 0.324, 0.422], ["O", 0.3889, 0.0634, 0.7035], ["N", 0.5364, 0.0896, 0.5282], ["O", 0.0025, 0.2533, 0.8187], ["La", 0.4885, 0.8017, 0.867], ["O", 0.8067, 0.5246, 0.2621], ["N", 0.927, 0.597, 0.5665], ["La", 0.1026, 0.1762, 0.5912], ["O", 0.3776, 0.3877, 0.2747], ["La", 0.8172, 0.6023, 0.7334], ["Be", 0.2482, 0.4405, 0.6781], ["Be", 0.2017, 0.7924, 0.567], ["O", 0.9301, 0.2596, 0.4814], ["O", 0.2911, 0.119, 0.5946], ["La", 0.5881, 0.4183, 0.2327], ["La", 0.8187, 0.2372, 0.661], ["O", 0.5672, 0.4479, 0.7518], ["O", 0.9932, 0.3024, 0.3663], ["Be", 0.1849, 0.1136, 0.8097], ["La", 0.5109, 0.0304, 0.7726], ["La", 0.1255, 0.2814, 0.2861], ["O", 0.1516, 0.5794, 0.4565], ["La", 0.1588, 0.3153, 0.4444], ["O", 0.1231, 0.0831, 0.4705], ["O", 0.9617, 0.0508, 0.6698], ["Be", 0.6299, 0.2496, 0.5517], ["La", 0.0573, 0.4659, 0.5399], ["H", 0.5887, 0.6889, 0.1974], ["H", 0.3042, 0.5098, 0.1949], ["H", 0.8887, 0.2526, 0.2104], ["H", 0.3412, 0.6721, 0.1976], ["H", 0.1972, 0.5862, 0.9107], ["H", 0.9244, 0.6067, 0.9063], ["H", 0.017, 0.7574, 0.9368], ["H", 0.0621, 0.0027, 0.8782]]}, "definitions": "The barrier for holes is the channel's valence edge less the insulator's, and that for electrons is the insulator's conduction edge less the channel's. By our own rule, the glass's valence edge passes over one filled level for every 20 anions, which in oxides usually puts it 0.2 to 0.7 eV under the highest, and with nitrogen can put it further. Its conduction edge passes over up to as many empty levels that are spread over fewer than ten atoms.", "notes_on_the_results": {"why_null": "Most of this design's stacks have no gap, so charge can cross their interfaces and pin the line-up. The mean barriers are left null, as are those of each stack with no gap."}, "run_times": ["r²SCAN and HSE06 on the channel in our DFT code, 2 runs (3 to 12 atoms): 22 to 28 s each on 16 vCPUs (AMD EPYC, Intel Xeon).", "melt, quench and vibrations of the glass with PET-MAD, 6 runs (100 atoms): 1,671 to 2,107 s each on 4 vCPUs (AMD EPYC).", "r²SCAN relaxation of the glass in our DFT code, 6 runs (100 atoms): 109 to 633 s each on 16 vCPUs (AMD EPYC).", "levels of the glass in our DFT code, once with HSE06 and twice with dielectric-dependent PBE0, 6 runs (100 atoms): 277 to 577 s each on 16 vCPUs (AMD EPYC).", "melt and quench of the film with PET-MAD, 16 runs (123 atoms): 926 to 7,064 s each on 4 vCPUs (AMD EPYC, Intel Xeon).", "relaxation of the sheet on the film with PET-MAD and D3, 16 runs (159 atoms): 321 to 2,666 s each on 4 vCPUs (AMD EPYC, Intel Xeon).", "r²SCAN+rVV10 relaxation of the stack in our DFT code, 16 runs (159 atoms): 98 to 328 s each on 16 vCPUs (AMD EPYC, Intel Xeon)."]}